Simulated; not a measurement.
{"formula": "Pd12Au3Al", "space_group": "P4/mmm", "property": "Mössbauer parameters", "of": {"nucleus": "197Au"}, "method": {"name": "r²SCAN", "program": "dft", "known_error": "Those of linear gold(I) were 11 to 38% too small, and those of square-planar gold(III) up to 1.9 mm/s off, most of all where the measured one is near zero. These runs use the DFT code's usual PAW data, as the ground state did."}, "notes": ["The hyperfine field rests on the calculated magnetic order, leaves out its orbital and dipolar parts, which can be as large, and isn't given as a value. It has hardly been tested at this nucleus, and may be several times off.", "Spin–orbit coupling is left out, which can move the gradients at and beside Au. In our tests it moved some heavy elements' by next to nothing, and Bi's in Bi₂Se₃ by over half.", "The gradients are those of the magnetic state, whose order, uneven filling of the orbitals or slight distortion can give a site a gradient or an asymmetry that the structure's symmetry forbids."], "caution": "The crystal's structure or ground state is in some doubt; see the notes after the results.", "structure": {"cell": {"a": 3.961, "c": 15.576}, "sites": [["Pd", "1a", 0, 0, 0], ["Pd", "1b", 0, 0, 0.5], ["Pd", "2g", 0, 0, 0.2546], ["Pd", "4i", 0, 0.5, 0.1272], ["Pd", "4i", 0, 0.5, 0.3831], ["Au", "1c", 0.5, 0.5, 0], ["Au", "2h", 0.5, 0.5, 0.2546], ["Al", "1d", 0.5, 0.5, 0.5]], "relaxed_in": "r²SCAN", "starting_structure": "a calculated one from the Alexandria database"}, "values": {"sites": {"Au1": {"isomer_shift_mm_per_s": null, "quadrupole_splitting_mm_per_s": -0.06, "Vzz_1e21_V_per_m2": -0.56, "asymmetry": 0, "Vzz_axis": "along c", "contact_hyperfine_field_T": null}, "Au2": {"isomer_shift_mm_per_s": null, "quadrupole_splitting_mm_per_s": 0.13, "Vzz_1e21_V_per_m2": 1.26, "asymmetry": 0, "Vzz_axis": "along c", "contact_hyperfine_field_T": null}}}, "ground_state": {"method": "r²SCAN", "program": "dft", "energy_above_hull_meV_per_atom": 10, "magnetic_order": "ferromagnetic", "kind_of_order_is_decided_in_this_method": false}, "notes_on_the_results": {"notes": ["The parameters are for atoms at rest. Velocities are for the γ ray of 77.3 keV. The splitting has the sign of eQVzz, for the ground level's tabulated quadrupole moment Q of +547 mb (Stone, IAEA, INDC(NDS)-0833, 2021). A site's number counts its element's sites in the structure's order.", "At Au1 the isomer shift comes out as +0.98 mm/s.", "At Au1 the calculation gives a contact hyperfine field of −1.5 T, counted as positive along the crystal's net spin moment.", "At Au2 the isomer shift comes out as +1.08 mm/s.", "At Au2 the calculation gives a contact hyperfine field of +0.8 T, counted as positive along the crystal's net spin moment.", "By Löwdin's projections in the DFT code, Au1's d orbitals hold 9.72 electrons, and dxy + dx²−y² − (dxz + dyz)/2 − dz² is 0.00, with z along the axis of Vzz; Au2's d orbitals hold 9.70 electrons, and dxy + dx²−y² − (dxz + dyz)/2 − dz² is 0.00, with z along the axis of Vzz. These counts move charge from anions to cations, so they compare only between sites with like neighbours, and to about 0.03 electron. A positive imbalance makes Vzz more positive, but uneven p orbitals, which aren't counted, often outweigh it.", "The isomer shift is against a source in Pt, from the density at the nucleus by a straight line that is fitted to the measured shifts of 12 sites. It misses those by nearly a fifth of their range, so the shift isn't given as a value.", "The remaining notes are on the crystal's structure and ground state.", "DFT often gives a metal weak moments that the real one lacks, so this one's may not be real."]}, "run_times": {"this_property": ["r²SCAN single point with electric field gradients (16 atoms, 768 k-points, spin-polarised): 1.8 min on 16 vCPUs (Intel Xeon).", "r²SCAN single point with electric field gradients on a coarser k-mesh as a check (16 atoms, 392 k-points, spin-polarised): 3.6 min on 4 vCPUs (Intel Xeon).", "r²SCAN single point (16 atoms, 864 k-points, spin-polarised): 92 s on 16 vCPUs (AMD EPYC).", "Together these used 68 vCPU-minutes."]}}